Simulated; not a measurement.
{"formula": "C7H13FeNO9", "space_group": "P-1", "property": "band gap", "method": {"name": "HSE06, without phonons or spin–orbit coupling", "program": "dft", "known_error": "In our tests on 44 magnetic insulators of 3d metals, HSE06 missed the measured gap, mostly an edge of absorption, by 0.7 eV on average, and was usually too wide."}, "notes": ["The least direct gap is taken within one spin.", "HSE06's band edges were sought on its k-mesh, at points where the ground state's bands lie at or near their edges, and where its own levels pointed to a narrower gap. So a place that symmetry doesn't fix is usually taken from those bands, and is only rough.", "Coordinates of k are in the reciprocal axes of the conventional cell.", "The remaining notes are on the crystal's structure and ground state.", "r²SCAN+U+rVV10 can choose the wrong magnetic order, or give one to a crystal that really has none."], "caution": "The crystal's structure or ground state is in some doubt; see the notes after the results.", "structure": {"cell": {"a": 6.989, "b": 9.016, "c": 8.962, "alpha": 89.27, "beta": 99.72, "gamma": 107.84}, "sites": [["N", "2i", 0.1031, 0.2483, 0.9666], ["H", "2i", 0.01, 0.5459, 0.3334], ["H", "2i", -0.0702, 0.1417, 0.302], ["H", "2i", 0.0677, 0.772, 0.5518], ["H", "2i", 0.2276, 0.672, 0.8381], ["H", "2i", 0.202, 0.1466, 0.4963], ["H", "2i", 0.3548, 0.566, 0.4464], ["H", "2i", 0.3479, 0.049, 0.8759], ["H", "2i", 0.2854, 0.336, 0.1722], ["H", "2i", 0.304, 0.8889, 0.9539], ["H", "2i", 0.3845, 0.4927, 0.6058], ["H", "2i", 0.4224, 0.7387, 0.6338], ["H", "2i", 0.3807, 0.2141, 0.6349], ["H", "2i", 0.4024, 0.1233, 0.265], ["Fe", "1a", 0, 0, 0], ["Fe", "1f", 0.5, 0, 0.5], ["C", "2i", 0.0186, 0.2817, 0.8287], ["C", "2i", 0.0599, 0.4322, 0.7784], ["C", "2i", 0.1337, 0.8539, 0.2635], ["C", "2i", 0.1912, 0.5534, 0.875], ["C", "2i", 0.2255, 0.3654, 0.0599], ["C", "2i", 0.273, 0.5209, 0.0196], ["C", "2i", 0.4048, 0.6503, 0.1311], ["O", "2i", 0.021, 0.2175, 0.3794], ["O", "2i", 0.1582, -0.0115, 0.2099], ["O", "2i", 0.2366, 0.9573, 0.8954], ["O", "2i", 0.2326, 0.8281, 0.3853], ["O", "2i", 0.3052, 0.1192, 0.5712], ["O", "2i", 0.3264, 0.5657, 0.5487], ["O", "2i", 0.433, 0.7878, 0.0892], ["O", "2i", 0.4579, 0.8462, 0.6787], ["O", "2i", 0.4772, 0.6137, 0.2602]], "relaxed_in": "r²SCAN+U+rVV10 (U = 2.5 eV on Fe)", "starting_structure": "a measured one from the Crystallography Open Database"}, "values": {"band_gap_eV": 1.89, "gap_type": "between opposite spins", "valence_top_at": "zone-boundary point k = (0.5, 0, −0.5)", "conduction_bottom_at": "near k = (0.21, 0.29, −0.44)", "least_direct_gap_eV": 1.91, "least_direct_gap_at": "zone-boundary point k = (0.5, 0, −0.5)", "sizes_of_the_largest_moments_within_atomic_spheres_μB": {"Fe": 3.52}}, "ground_state": {"method": "r²SCAN+U+rVV10", "program": "dft", "energy_above_hull_meV_per_atom": 100, "band_gap_eV": 1.34, "magnetic_order": "ferrimagnetic", "kind_of_order_is_decided_in_this_method": false}, "notes_on_the_results": {"notes": ["The valence top is in the spin of the positive moments, and the conduction bottom in the other.", "At their nearest, the two edges' k-points lie 0.29 Å⁻¹ apart.", "The remaining notes are on the crystal's structure and ground state.", "Its volume ends 7% smaller and its cell's c ends 8% shorter than in the measured structure from which it began. The calculation leaves out thermal and zero-point expansion.", "The magnetic order is undecided, since the lowest states are too close to rank with confidence. Its opposed Fe moments are equal, as in an antiferromagnet, and it counts as ferrimagnetic only because no symmetry relates their sites."]}, "run_times": {"this_property": ["HSE06 single point with band energies (62 atoms, 18 k-points, bands at 8 k-points, spin-polarised): 2.5 min on 32 vCPUs (AMD EPYC)."]}}